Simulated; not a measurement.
{"formula": "C14H18Ag2Br4N2", "space_group": "P2_1/c", "property": "orbital make-up of the electronic states", "method": {"name": "r²SCAN+rVV10, with Löwdin's projections of the states", "program": "our DFT code", "known_error": "In our tests on 61 crystals, our DFT code and VASP agreed within 0.05 eV on a centre and 1 point on a share nine times in ten, but another choice of orbitals often changes a share by 10 to 60% of itself, and typically moves a centre by 0.1 eV, or by 0.3 for an early metal's d and 0.7 for a metal's p."}, "notes": ["Our DFT code projects the states on free atoms' orbitals, made orthogonal by Löwdin's method, and our own script averages over energy, so counts and shares are approximate.", "A shell's centre is the mean energy of the middle 80% of its filled states, over all its element's atoms, and its marks are the means around their 10% and 90% points. Its count includes its share of the bonds, so a formally empty shell has one too.", "Energies are from the valence-band top, and states are counted down to −12 eV. A shell may have gaps between its marks, so its centre is a mean and needn't be a level. Weight in a distant band can pull a mark far out, and the centre too.", "The shares of the highest filled and the lowest empty state are means over any states that are degenerate with them. Those within 0.3 eV can differ, since a flatter band nearby can outweigh that state.", "The rest of the states lies in shells that aren't named, such as most elements' outer s, or in no orbital, as between the atoms. Most metals' empty p shells aren't projected on, so their neighbours' counts and shares take in part of that weight.", "These states are calculated without spin–orbit coupling, which would split Br 4p.", "The remaining notes are on the crystal's structure and ground state.", "r²SCAN+rVV10 puts Cu's and Ag's filled d levels too high, so such a compound's gap is typically 0.6 to 1.1 eV too narrow, and can close."], "caution": "Some of these results are doubtful; see the notes after them.", "structure": {"cell": {"a": 8.857, "b": 16.154, "c": 6.846, "beta": 98.35}, "sites": [["Ag", "4e", 0.2261, 0.2469, 0.0989], ["C", "4e", 0.0431, 0.5564, 0.746], ["C", "4e", 0.0747, 0.5162, 0.5562], ["C", "4e", 0.2264, 0.6654, 0.848], ["C", "4e", 0.2645, 0.5346, 0.997], ["C", "4e", 0.3552, 0.6957, 0.9627], ["C", "4e", 0.3923, 0.5626, 0.1179], ["C", "4e", 0.439, 0.644, 0.0999], ["N", "4e", 0.184, 0.5862, 0.8666], ["H", "4e", 0.0081, 0.0113, 0.665], ["H", "4e", 0.0339, 0.1092, 0.782], ["H", "4e", 0.125, 0.5616, 0.4659], ["H", "4e", 0.1556, 0.0348, 0.0897], ["H", "4e", 0.1522, 0.703, 0.7435], ["H", "4e", 0.2225, 0.0285, 0.5001], ["H", "4e", 0.389, 0.7595, 0.9473], ["H", "4e", 0.4525, 0.5205, 0.2251], ["H", "4e", 0.4603, 0.1673, 0.3071], ["Br", "4e", 0.039, 0.1677, 0.3214], ["Br", "4e", 0.3677, 0.1444, 0.8697]], "relaxed_in": "r²SCAN+rVV10", "starting_structure": "a measured one from the Crystallography Open Database"}, "values": {"filled_shells": {"Ag 4d": {"electrons_per_atom": 9.9, "centre_eV": -1.94, "lower_mark_eV": -3.0, "upper_mark_eV": -0.3}, "C 2p": {"electrons_per_atom": 2.7, "centre_eV": -5.77, "lower_mark_eV": -9.4, "upper_mark_eV": -2.7}, "N 2p": {"electrons_per_atom": 2.5, "centre_eV": -6.55, "lower_mark_eV": -9.3, "upper_mark_eV": -3.1}, "H 1s": {"electrons_per_atom": 0.7, "centre_eV": -6.29, "lower_mark_eV": -10.0, "upper_mark_eV": -3.8}, "Br 4p": {"electrons_per_atom": 5.6, "centre_eV": -1.59, "lower_mark_eV": -3.0, "upper_mark_eV": -0.2}}, "shares_within_0.3_eV_of_the_valence_band_top_percent": {"Br 4p": 59, "Ag 4d": 38, "C 2p": 1, "the rest": 2}, "shares_within_0.3_eV_of_the_conduction_band_bottom_percent": {"C 2p": 73, "N 2p": 21, "H 1s": 1, "Br 4p": 1, "the rest": 4}, "shares_of_the_highest_filled_state_percent": {"Br 4p": 61, "Ag 4d": 36, "C 2p": 1, "the rest": 2}, "shares_of_the_lowest_empty_state_percent": {"C 2p": 73, "N 2p": 20, "H 1s": 2, "Br 4p": 1, "the rest": 4}}, "ground_state": {"method": "r²SCAN+rVV10", "program": "our DFT code", "energy_above_hull_meV_per_atom": 157, "magnetic_order": "none"}, "notes_on_the_results": {"notes": ["What a shell has below the lowest energy that is counted, as in the 2s bands of N, O and F, is left out, so its count can be short. That limit may run through a band here, so the marks and centres of H 1s may depend on it.", "The remaining notes are on the crystal's structure and ground state.", "Its volume ends 5% smaller than in the measured structure from which it began. The calculation leaves out thermal and zero-point expansion."]}, "run_times": {"this_property": ["Our DFT code, r²SCAN+rVV10 single point with density of states (80 atoms, 36 k-points, 224-point k-mesh for the density of states): 4.9 min on 16 vCPUs (AMD EPYC)."]}}